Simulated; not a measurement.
{"formula": "SrHfS3", "space_group": "Pnma", "property": "point defect", "of": {"defect": "Li on Sr's site"}, "method": {"name": "r²SCAN supercell at one k-point, searched from several starting structures in PBEsol, corrected for its size, and set against HSE06's band edges", "program": "VASP 6.6.1, with our DFT code for the band edges and the permittivity, and pydefect 0.10.1 for the correction", "known_error": "Twenty-four acceptors' levels were 0.26 eV from measured ones on average, and mostly too deep; formation energies were 0.5 eV off for Schottky and Frenkel pairs, nearly all in halides, and a like calculation of neutral oxygen vacancies was 0.8 eV off."}, "notes": ["Charges from +3 to −1 were calculated, in a supercell of 60 atoms whose images lie 9.8 Å apart. There, at one mean-value k-point, away from Γ, VASP relaxed 18 defect structures with PBEsol, and then, with r²SCAN, the best at each charge that the defect held. A relaxation stops, often at its first step in the second functional, once it is predicted to gain under 4 meV more in the first or 8 meV in the second, and that gain is counted. One that runs out of steps may have up to 50 meV left. The size correction (after Kumagai and Oba) uses a static permittivity of 36 to 40 by axis.", "This Li has no valence electron left to give once the defect's charge is −1, so at +3 the further holes are on the host's atoms. Only the nearest neighbours are listed, so longer bonds may be left out.", "The remaining notes are on the crystal's structure and ground state.", "The gap in r²SCAN is typically 20 to 30% too narrow, by our tests.", "With spin–orbit coupling a gap in r²SCAN is usually too narrow, so it needn't be nearer the real one than the gap without."], "caution": "Some of these results are doubtful; see the notes after them.", "structure": {"cell": {"a": 7.088, "b": 9.746, "c": 6.741}, "sites": [["Sr", "4c", 0.0768, 0.25, 0.4768], ["Hf", "4a", 0, 0, 0], ["S", "4c", 0.4823, 0.25, 0.5941], ["S", "8d", 0.1981, 0.548, 0.694]], "relaxed_in": "r²SCAN", "starting_structure": "a calculated one from the Materials Project"}, "values": {"host_band_gap_eV": 2.32, "stable_charges": [3, -1], "further_charges_may_be_stable": true, "transition_levels": [{"charges": "+3/-1", "above_valence_band_eV": 0.61, "below_conduction_band_eV": 1.71}], "formation_energy_with_fermi_level_at_valence_band_top_eV": {"+3": -0.32, "+1": 1.16, "-1": 2.15}, "formation_energy_with_fermi_level_in_mid_gap_eV": 0.98, "growth_for_these_energies": {"favours_the_defect": "most", "chemical_potentials_from_elements_at_0_K_eV": {"Li": -2.47, "Sr": -4.97}, "in_equilibrium_with": ["solid HfS₃ from the Materials Project", "solid Li₂HfS₃ from Alexandria"]}}, "ground_state": {"method": "r²SCAN", "program": "our DFT code", "energy_above_hull_meV_per_atom": 7, "magnetic_order": "none"}, "notes_on_the_results": {"notes": ["Aligned by the mean electrostatic potential, HSE06's valence-band top lies 0.35 eV below r²SCAN's, and its conduction-band bottom 0.14 eV above r²SCAN's, whose gap is 1.83 eV with the supercell's settings. These values leave out spin–orbit coupling, which narrows the ground state's gap by 0.11 eV. Unless it is said below, a deep level stays put while those edges move, so its depth changes by that edge's shift.", "The level (+3/−1) is where those two charges cross, but the charge +2 may be stable between them, since its electron might trap itself in so polar a crystal, and no distortion that would trap it was calculated. Whatever that state's energy, the charges +3 and +1 cross 0.74 eV above the valence-band top and 1.59 eV below the conduction-band bottom. The charge of −1 may not be stable at all, since the state at a charge of +2 may lie lower.", "At a charge of −1, it has 4 S at 2.50 to 2.62 Å, where Sr had 8 S at 2.97 to 3.36 Å (of which 5 S are now 4.01 to 4.52 Å away), and lies 1.6 Å off the site. At a charge of +3, it has 5 S at 2.49 to 2.84 Å, where Sr had 8 S at 2.97 to 3.36 Å (of which 4 S are now 3.87 to 4.09 Å away), and lies 1.5 Å off the site, and one S atom has moved 2.1 Å towards the defect's site, and two S have formed a bond of 2.09 Å.", "At a charge of +1 it or the atoms near it can rearrange, but the best such structure that was found misses being stable by 0.24 eV where it comes nearest: it has 5 S at 2.54 to 3.53 Å, where Sr had 8 S at 2.97 to 3.36 Å (of which 3 S are now 3.81 to 4.20 Å away), and lies 1.0 Å off the site, and one S atom has moved 1.5 Å towards the defect's site, and two S have formed a bond of 2.11 Å.", "The following capture's numbers are only for information, and aren't settled, since one of its two states is never stable. At a charge of 0 the defect can capture an electron from the conduction-band bottom, which frees 2.04 eV. The atoms then move, by 3.5 amu^½ Å in mass-weighted distance, and give 0.52 eV to phonons, so the emission peaks at 1.52 eV. Of that relaxation, 0.17 eV is the correction for the cell's size, mostly for the ions' polarisation beyond it. The motion and its forces are only those within the cell. By the forces that set off that motion, the phonons' mean energy is 26 meV, and so the Huang–Rhys factor is 20. That makes the band 0.27 eV wide at half its height in the cold, and 0.40 eV at 300 K. The two states' parabolas cross 1.1 eV up, which is the classical barrier to capture without light. Any error in HSE06's gap passes into these energies. This capture is at the level (0/−1), 0.29 eV above the valence-band top and 2.04 eV below the conduction-band bottom. That isn't among the levels above, since the state at a charge of 0 misses being stable by 0.33 eV where it comes nearest. In that state the hole traps itself. 55% of its orbital is on one S, with 14% in all on two more S nearby. The first S's 2 bonds to Hf, of 2.47 Å, lengthen by 0.12 Å, and its 2 bonds to Sr, of 2.99 to 3.75 Å, change by between −0.10 and +0.07 Å.", "These further numbers aren't settled. A state at a charge of +2 isn't counted, since this method can't put a further, loosely held hole on the same footing as the trapped first one. If it is counted, then by r²SCAN's own states, at +3, +2, +1, 0 and −1, without the trapped one, (+3/−1) lies 0.62 eV above the valence-band top, and the metastable (+3/+2) lies 0.96 eV above the valence-band top.", "With the Fermi level at the valence-band top, the formation energy is 1.86 eV at a charge of 0. By these runs that charge is never stable.", "With the Fermi level less than 0.11 eV above the valence-band top, or less than 0.18 eV below the conduction-band bottom, its energy is below zero, so it would form until it had pushed the Fermi level back.", "The remaining notes are on the crystal's structure and ground state.", "The crystal lies 7 meV per atom above another structure of this formula, one from OQMD in space group Pnma too but with its atoms arranged differently."]}, "run_times": {"this_property": ["Our DFT code, r²SCAN single point (20 atoms, 24 k-points): 33 s on 4 vCPUs (AMD EPYC).", "Our DFT code, HSE06 single point with band energies (20 atoms, 24 k-points, bands at 5 k-points): 4.3 min on 16 vCPUs (AMD EPYC).", "Our DFT code, r²SCAN single point with band energies (20 atoms, 54 k-points, bands at 4 k-points): 37 s on 4 vCPUs (AMD EPYC).", "Our DFT code, r²SCAN DFPT Γ-point phonons, permittivity and Born charges with their ground state (20 atoms, 36 k-points, further k-points of its own for the field's response): 3.1 min on 16 vCPUs (AMD EPYC).", "pydefect, finite-size charge corrections, 33 runs: 2 to 5 s each on 4 vCPUs (AMD EPYC), summing to 87 s.", "Its runs, timed or not, include those on the perfect crystal, and any on an element, but not those behind its hull of competing phases."]}}